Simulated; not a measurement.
{"formula": "BaPt2P", "space_group": "I4_1/amd", "property": "surface energy and work function", "of": {"face": "(1 0 1)", "termination": "half a plane of Pt, with Ba at 0.62 Å beneath it as cut"}, "method": {"name": "r²SCAN+rVV10 on a slab", "program": "dft", "known_error": "In our r²SCAN tests, work functions were 0.2 eV too low on average and up to 0.7 (37 faces of 16 crystals), and five elements' mean surface energies within 21% of measurement; compounds' are untested."}, "notes": ["The surface stress is rough: in our test on one face of a metal, it went from 0.8 to 1.9 N/m with the mesh and the thickness.", "The cut leaves half of one plane on each side, and a face that ends in a whole plane can have very different values.", "The cut breaks 14.3 Ba–Pt (3.48 Å), 9.6 Ba–P (3.69 Å), 2.4 Pt–P (2.30 Å) and 2.4 Pt–Pt (2.61 Å) bonds per nm², for the two new faces together.", "The slab is bare and stoichiometric. A learned potential (PET-OMat) chose its cut and starting positions, from which r²SCAN+rVV10 relaxed it. A reconstruction may have been missed, and no other thickness was tried.", "The values leave out spin–orbit coupling."], "values": {"surface_energy_J_per_m2": 1.03, "work_function_eV": 2.93, "tensile_surface_stress_averaged_over_directions_N_per_m": 0.0, "outer_atoms_move_out_from_slab_middle_A": {"Pt": -0.11}}, "structure": {"origin_choice": 2, "cell": {"a": 5.219, "c": 15.178}, "sites": [["Ba", "4a", 0, 0.75, 0.125], ["Pt", "8d", 0, 0, 0.5], ["P", "4b", 0, 0.25, 0.375]], "relaxed_in": "r²SCAN+rVV10", "starting_structure": "a calculated one from the Alexandria database", "slab": {"atoms": 48, "thickness_A": 14.8, "surface_cell": {"a": 8.44, "b": 10.44, "gamma": 72.0}}}, "ground_state": {"method": "r²SCAN+rVV10", "program": "dft", "energy_above_hull_meV_per_atom": 22, "magnetic_order": "none"}, "notes_on_the_results": {"notes": ["Another cut of this face gives 1.05 J/m², as the mean of its two sides."]}, "run_times": {"this_property": ["The learned potential PET-OMat, first guess at the structure, which DFT may not use (8 atoms): 13 s on 4 vCPUs (AMD EPYC).", "The learned potential PET-OMat, screening and relaxations of candidate slabs, 3 runs (at most 112 atoms): from 42 s (1 face) to 7.2 min (12 faces) on 16 vCPUs, summing to 8.6 min.", "r²SCAN+rVV10 relaxation in a fixed cell, 5 runs (cell with vacuum): from 38 s (16 atoms, 49 k-points, 7 steps) to 2.9 min (48 atoms, 20 k-points, 8 steps) on 16 vCPUs (Intel Xeon), summing to 8.7 min.", "r²SCAN+rVV10 single point, 9 runs: from 23 s (16 atoms, 121 k-points, cell with vacuum) to 3.0 min (48 atoms, 42 k-points, cell with vacuum) on 16 vCPUs (Intel Xeon), summing to 14 min.", "Together these used 8.3 vCPU-hours.", "These runs were for 5 cuts of its faces together."]}}